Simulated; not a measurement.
{"formula": "CaSn(SO4)3", "space_group": "R3c", "property": "spin–orbit splittings at the band edges", "method": {"name": "r²SCAN with spin–orbit coupling", "program": "dft", "known_error": "In our tests on 11 semiconductors with no atom heavier than tellurium, r²SCAN's split-off energies were typically 5% under the measured ones (in Carrier and Wei, arXiv:cond-mat/0403409), while its gaps are usually too narrow, and its spin splittings have had only one test against measurement (Sakano et al., arXiv:1205.3005)."}, "notes": ["The bands, and so the gap, were made self-consistent with spin–orbit coupling, with no atom moved.", "The remaining notes are on the crystal's structure and ground state.", "The gap in r²SCAN is typically 20 to 30% too narrow, by our tests."], "caution": "The crystal's structure or ground state is in some doubt; see the notes after the results.", "structure": {"cell": {"a": 8.771, "c": 23.347}, "sites": [["Ca", "6a", 0, 0, -0.0019], ["Sn", "6a", 0, 0, 0.2083], ["S", "18b", 0.0803, 0.3644, 0.2786], ["O", "18b", 0.101, 0.2096, 0.2628], ["O", "18b", 0.0703, 0.4294, 0.6322], ["O", "18b", 0.1308, 0.4866, 0.2315], ["O", "18b", 0.2111, 0.4408, 0.3277]], "relaxed_in": "r²SCAN", "starting_structure": "a calculated one from the Materials Project"}, "values": {"r²SCAN_gap_without_the_coupling_eV": 3.53, "r²SCAN_gap_with_the_coupling_eV": 3.53, "valence_top_at": "Γ", "conduction_bottom_at": "Γ", "valence_spin_splitting_meV": 0, "valence_spin_splitting_coefficient_α_eV_Å": "under 0.05", "conduction_spin_splitting_meV": 0, "conduction_spin_splitting_coefficient_α_eV_Å": "under 0.05"}, "ground_state": {"method": "r²SCAN", "program": "dft", "energy_above_hull_meV_per_atom": 0, "magnetic_order": "none"}, "notes_on_the_results": {"notes": ["Without the coupling, neither edge is a threefold level that lies clear of the other bands, so no split-off energy is given.", "Spins at the valence edge: the band's two branches lie within 1 meV of each other. Near Γ they have no splitting that is linear in k, or one with a coefficient under 0.05 eV Å. The fit gives about 0.005, which is too small to be resolved here.", "Spins at the conduction edge: the band's two branches lie within 1 meV of each other. Near Γ they have no splitting that is linear in k, or one with a coefficient under 0.05 eV Å.", "The remaining notes are on the crystal's structure and ground state.", "The crystal's relaxation moved far from the starting structure."]}, "run_times": {"this_property": ["r²SCAN+SOC single point with band energies (34 atoms, 25 k-points, with a search for the band edges over many further k-points): 2.1 min on 16 vCPUs (AMD EPYC)."]}}